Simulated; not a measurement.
{"series": "The ions of Zr(MeCp)X, in the gas", "what_changes": "the ligand X", "about": "These values are gathered from the members' own records, and the series may have further members that aren't given here. A pair of members is compared in the methods that have both. The methods disagree on it if two put it in opposite orders, each by more than any stated margin, and it's otherwise too close to tell if one is within that margin. Signs are counted likewise. A percentage is null where the mean size is within the margin. Agreement between methods doesn't show that they're right.", "quantities": [{"quantity": "the vertical ionisation energy, in eV", "methods_and_checks": ["Single points in PySCF, in a triple-zeta basis with diffuse functions (quadruple zeta for CCSD(T)), on ωB97X-D3(BJ) structures, with a shared spin–orbit shift and, unless the value is vertical, zero-point energy. A member may never have been made. The check that follows covers only the members that are marked as within it. On 24 measured vertical ionisation energies of transition metals' compounds (d⁰ and d¹⁰ halides and oxides, metallocenes and two carbonyls), ωB97M-V is off by a mean of 0.22 eV (2.3%), which passes the limit of 5% that was set beforehand, as do its trends."], "members": [{"member": "Zr(MeCp)2 (X = MeCp, methylcyclopentadienyl)", "ωB97M-V": 5.09, "PBE0-D3(BJ)": 5.16, "r²SCAN-D4": 5.23, "B2GP-PLYP-D3(BJ)": 5.1}, {"member": "Zr(MeCp)Me (X = Me)", "ωB97M-V": 5.7, "PBE0-D3(BJ)": 5.82, "r²SCAN-D4": 5.92, "B2GP-PLYP-D3(BJ)": 5.83, "CCSD(T)": 5.93}, {"member": "Zr(MeCp)(OMe) (X = OMe, methoxo)", "ωB97M-V": 5.51, "PBE0-D3(BJ)": 5.65, "r²SCAN-D4": 5.77, "B2GP-PLYP-D3(BJ)": 5.63, "CCSD(T)": 5.73}], "agreement": {"margin": 0.05, "all methods": {"on_each_member's_sign": {"agree": 3, "disagree": 0}, "on_each_pair's_order": {"agree": 3, "disagree": 0}}, "PBE0-D3(BJ) against ωB97M-V": {"on_each_member's_sign": {"agree": 3, "disagree": 0}, "on_each_pair's_order": {"agree": 3, "disagree": 0}, "mean_difference": 0.11, "mean_absolute_difference_as_percent_of_the_mean_size": 2.0, "mean_absolute_difference_in_changes_between_members_as_percent_of_their_mean_size": 11.5}, "r²SCAN-D4 against ωB97M-V": {"on_each_member's_sign": {"agree": 3, "disagree": 0}, "on_each_pair's_order": {"agree": 3, "disagree": 0}, "mean_difference": 0.207, "mean_absolute_difference_as_percent_of_the_mean_size": 3.8, "mean_absolute_difference_in_changes_between_members_as_percent_of_their_mean_size": 19.7}, "B2GP-PLYP-D3(BJ) against ωB97M-V": {"on_each_member's_sign": {"agree": 3, "disagree": 0}, "on_each_pair's_order": {"agree": 3, "disagree": 0}, "mean_difference": 0.0867, "mean_absolute_difference_as_percent_of_the_mean_size": 1.6, "mean_absolute_difference_in_changes_between_members_as_percent_of_their_mean_size": 19.7}, "CCSD(T) against ωB97M-V": {"on_each_member's_sign": {"agree": 2, "disagree": 0}, "on_each_pair's_order": {"agree": 1, "disagree": 0}, "mean_difference": 0.225, "mean_absolute_difference_as_percent_of_the_mean_size": 4.0, "mean_absolute_difference_in_changes_between_members_as_percent_of_their_mean_size": 5.3}}}, {"quantity": "the adiabatic ionisation energy, in eV", "methods_and_checks": ["Single points in PySCF, in a triple-zeta basis with diffuse functions (quadruple zeta for CCSD(T)), on ωB97X-D3(BJ) structures, with a shared spin–orbit shift and, unless the value is vertical, zero-point energy. A member may never have been made. Each ion has the lowest form that any start reached. Other isomers weren't searched for, and may lie lower. The check that follows covers only the members that are marked as within it. On 23 measured adiabatic ionisation energies of transition metals' compounds (small oxides, carbonyls, Cp compounds and three monofluorides), ωB97M-V is off by a mean of 0.22 eV (2.9%), which passes the limit of 5% that was set beforehand, as do its trends."], "members": [{"member": "Zr(MeCp)2 (X = MeCp, methylcyclopentadienyl)", "ωB97M-V": 5.01, "PBE0-D3(BJ)": 5.03, "r²SCAN-D4": 5.1, "B2GP-PLYP-D3(BJ)": 4.99}, {"member": "Zr(MeCp)Me (X = Me)", "ωB97M-V": 5.6, "PBE0-D3(BJ)": 5.62, "r²SCAN-D4": 5.65, "B2GP-PLYP-D3(BJ)": 5.64, "CCSD(T)": 5.71}, {"member": "Zr(MeCp)(OMe) (X = OMe, methoxo)", "ωB97M-V": 5.47, "PBE0-D3(BJ)": 5.59, "r²SCAN-D4": 5.71, "B2GP-PLYP-D3(BJ)": 5.59, "CCSD(T)": 5.68}], "agreement": {"margin": 0.05, "all methods": {"on_each_member's_sign": {"agree": 3, "disagree": 0}, "on_each_pair's_order": {"agree": 2, "disagree": 1}}, "PBE0-D3(BJ) against ωB97M-V": {"on_each_member's_sign": {"agree": 3, "disagree": 0}, "on_each_pair's_order": {"agree": 2, "disagree": 0, "too_close_to_tell": 1}, "mean_difference": 0.0533, "mean_absolute_difference_as_percent_of_the_mean_size": 1.0, "mean_absolute_difference_in_changes_between_members_as_percent_of_their_mean_size": 16.9}, "r²SCAN-D4 against ωB97M-V": {"on_each_member's_sign": {"agree": 3, "disagree": 0}, "on_each_pair's_order": {"agree": 2, "disagree": 1}, "mean_difference": 0.127, "mean_absolute_difference_as_percent_of_the_mean_size": 2.4, "mean_absolute_difference_in_changes_between_members_as_percent_of_their_mean_size": 32.2}, "B2GP-PLYP-D3(BJ) against ωB97M-V": {"on_each_member's_sign": {"agree": 3, "disagree": 0}, "on_each_pair's_order": {"agree": 2, "disagree": 0, "too_close_to_tell": 1}, "mean_difference": 0.0467, "mean_absolute_difference_as_percent_of_the_mean_size": 1.1, "mean_absolute_difference_in_changes_between_members_as_percent_of_their_mean_size": 23.7}, "CCSD(T) against ωB97M-V": {"on_each_member's_sign": {"agree": 2, "disagree": 0}, "on_each_pair's_order": {"agree": 0, "disagree": 0, "too_close_to_tell": 1}, "mean_difference": 0.16, "mean_absolute_difference_as_percent_of_the_mean_size": 2.9, "mean_absolute_difference_in_changes_between_members_as_percent_of_their_mean_size": 76.9}}}, {"quantity": "the adiabatic electron affinity, in eV", "methods_and_checks": ["Single points in PySCF, in a triple-zeta basis with diffuse functions (quadruple zeta for CCSD(T)), on ωB97X-D3(BJ) structures, with a shared spin–orbit shift and, unless the value is vertical, zero-point energy. A member may never have been made. Each ion has the lowest form that any start reached. Other isomers weren't searched for, and may lie lower. The check that follows covers only the members that are marked as within it. On 36 measured adiabatic electron affinities of transition metals' compounds (mostly oxides and carbonyls, with only two halides), ωB97M-V is off by a mean of 0.20 eV (9.8%), which passes the limit of 12% that was set beforehand, as do its trends."], "members": [{"member": "Zr(MeCp)2 (X = MeCp, methylcyclopentadienyl)", "ωB97M-V": 0.25, "PBE0-D3(BJ)": 0.42, "r²SCAN-D4": 0.51, "B2GP-PLYP-D3(BJ)": 0.36}, {"member": "Zr(MeCp)Me (X = Me)", "note": "The methods disagree on the spin of Zr(MeCp)Me⁻: the doublet is lower in ωB97M-V, by up to 0.17 eV. The relaxed Zr(MeCp)Me⁻ is taken as the quartet in every method.", "ωB97M-V": 0.34, "PBE0-D3(BJ)": 0.49, "r²SCAN-D4": 0.54, "B2GP-PLYP-D3(BJ)": 0.36, "CCSD(T)": 0.46}, {"member": "Zr(MeCp)(OMe) (X = OMe, methoxo)", "note": "The methods disagree on the spin of Zr(MeCp)(OMe)⁻: the quartet is lower in PBE0-D3(BJ), by up to 0.03 eV. The relaxed Zr(MeCp)(OMe)⁻ is taken as the doublet in every method. In the reference determinant of CCSD(T), Zr(MeCp)(OMe)⁻ is a mixture of spins (⟨S²⟩ is 0.92, against 0.75 for a pure doublet), which makes CCSD(T) and B2GP-PLYP-D3(BJ) less sure.", "ωB97M-V": 0.42, "PBE0-D3(BJ)": 0.29, "r²SCAN-D4": 0.35, "B2GP-PLYP-D3(BJ)": 0.22, "CCSD(T)": 0.48}], "agreement": {"margin": 0.05, "all methods": {"on_each_member's_sign": {"agree": 3, "disagree": 0}, "on_each_pair's_order": {"agree": 0, "disagree": 2, "too_close_to_tell": 1}}, "PBE0-D3(BJ) against ωB97M-V": {"on_each_member's_sign": {"agree": 3, "disagree": 0}, "on_each_pair's_order": {"agree": 1, "disagree": 2}, "mean_difference": 0.0633, "mean_absolute_difference_as_percent_of_the_mean_size": 44.6, "mean_absolute_difference_in_changes_between_members_as_percent_of_their_mean_size": 176.5}, "r²SCAN-D4 against ωB97M-V": {"on_each_member's_sign": {"agree": 3, "disagree": 0}, "on_each_pair's_order": {"agree": 0, "disagree": 2, "too_close_to_tell": 1}, "mean_difference": 0.13, "mean_absolute_difference_as_percent_of_the_mean_size": 52.5, "mean_absolute_difference_in_changes_between_members_as_percent_of_their_mean_size": 194.1}, "B2GP-PLYP-D3(BJ) against ωB97M-V": {"on_each_member's_sign": {"agree": 3, "disagree": 0}, "on_each_pair's_order": {"agree": 0, "disagree": 2, "too_close_to_tell": 1}, "mean_difference": -0.0233, "mean_absolute_difference_as_percent_of_the_mean_size": 32.7, "mean_absolute_difference_in_changes_between_members_as_percent_of_their_mean_size": 182.4}, "CCSD(T) against ωB97M-V": {"on_each_member's_sign": {"agree": 2, "disagree": 0}, "on_each_pair's_order": {"agree": 0, "disagree": 0, "too_close_to_tell": 1}, "mean_difference": 0.09, "mean_absolute_difference_as_percent_of_the_mean_size": 23.7, "mean_absolute_difference_in_changes_between_members_as_percent_of_their_mean_size": 75.0}}}, {"quantity": "the peak of the total cross section for ionisation by electrons, in Å²", "methods_and_checks": ["The binary-encounter-Bethe (BEB) model, on PySCF's Hartree–Fock orbitals with its threshold moved to DFT's ionisation energy, or on G₀W₀'s levels from ωB97X-D3(BJ). Both have core potentials beyond Ne. On 1 measured peak cross section of a transition metal's compound, BEB on Hartree–Fock's levels is off by 0.30 Å² (2.0%), but that is too few to judge."], "members": [{"member": "Zr(MeCp)2 (X = MeCp, methylcyclopentadienyl)", "BEB on Hartree–Fock's levels": 33.2, "BEB on G₀W₀'s levels": 38.2}, {"member": "Zr(MeCp)Me (X = Me)", "BEB on Hartree–Fock's levels": 22.3, "BEB on G₀W₀'s levels": 25.3}, {"member": "Zr(MeCp)(OMe) (X = OMe, methoxo)", "BEB on Hartree–Fock's levels": 23.2, "BEB on G₀W₀'s levels": 26.6}], "agreement": {"BEB on G₀W₀'s levels against BEB on Hartree–Fock's levels": {"on_each_member's_sign": {"agree": 3, "disagree": 0}, "on_each_pair's_order": {"agree": 3, "disagree": 0}, "mean_difference": 3.8, "mean_absolute_difference_as_percent_of_the_mean_size": 14.5, "mean_absolute_difference_in_changes_between_members_as_percent_of_their_mean_size": 18.3}}}, {"quantity": "the mean static electronic polarisability, in Å³", "methods_and_checks": ["ωB97M-V without its VV10 term, in PySCF, with all electrons in x2c-TZVPPall and diffuse functions. The polarisability is the electronic part alone, from the dipole in small static fields. The check that follows covers only the members that are marked as within it. On 16 measured polarisabilities (of hydrides, halides, three metallocenes and OsO4), ωB97M-V is off by a mean of 0.31 Å³ (3.6%), which passes the limit of 6% that was set beforehand, as do its trends."], "members": [{"member": "Zr(MeCp)2 (X = MeCp, methylcyclopentadienyl)", "ωB97M-V": 26.9}, {"member": "Zr(MeCp)Me (X = Me)", "ωB97M-V": 21.4}, {"member": "Zr(MeCp)(OMe) (X = OMe, methoxo)", "ωB97M-V": 21.9}]}]}